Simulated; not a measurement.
{"series": "Rh(EtCp)(cod)* → Rh(cyclo[CCH2CH2CHCHCH2CH2CH])(EtCp)* + H* (EtCp is ethylcyclopentadienyl, C7H9) (cod is 1,5-cyclooctadiene, C8H12), on the clean faces of conductors", "what_changes": "the face", "about": "These values are gathered from the members' own records, and the series may have further members that aren't given here. A pair of members is compared in the methods that have both. The methods disagree on it if two put it in opposite orders, each by more than any stated margin, and it's otherwise too close to tell if one is within that margin. Signs are counted likewise. A percentage is null where the mean size is within the margin. Agreement between methods doesn't show that they're right.", "quantities": [{"quantity": "the reaction's energy, in eV", "methods_and_checks": ["Plane-wave PAW DFT. rev-vdW-DF2 made the structures and vibrations, from starts that learned potentials proposed, and r²SCAN+rVV10, optB88-vdW and RPBE are single points on those structures. optB88-vdW is close kin to rev-vdW-DF2, so their agreement shows little, and RPBE has no dispersion, so it binds large fragments too weakly. A star marks what is adsorbed. Each fragment is alone in its cell on a clean face, where a film that grows is crowded and rough. Energies are electronic, with no zero-point energy unless they say so. Against 9 binding energies of H, O and small molecules on Ru, Rh and Ir, derived from measurements, the mean absolute error was 0.33 eV (29% of the mean size) in rev-vdW-DF2, 0.49 (43%) in r²SCAN+rVV10, 0.33 (29%) in optB88-vdW and 0.29 (25%) in RPBE. In rev-vdW-DF2, all of them were too strong. RPBE's error is mostly that of NH₃ and two alkanes, which it binds too weakly or not at all. In rev-vdW-DF2, 7 differences between them of over 0.2 eV (0.61 on average) were 25% off, and 100% had the right sign. So rev-vdW-DF2 missed our pass mark (0.2 eV and 25%, with differences under 50% off and 85% right in sign). Trends between faces are barely tested. No measured case had a halogen, a precursor or a large ligand, or was on Mo or a compound. In all 26 whole reactions that were checked against tabulated enthalpies (of metal halides, carbonyls and RuO₄), all four methods put the way from the gaseous precursor to the film too far uphill, by a mean 1.6 to 1.9 eV a molecule (47% to 57% of the mean size). Their spread doesn't show this error, and how it's shared among the steps is unknown."], "members": [{"member": "Rh(100)", "note": "Rh(EtCp)(cod)* is taken as it lands from the gas, with no full bond from its Rh to the slab. A form with one may be much lower, and may be the one in which it lands on another face. Rh(cyclo[CCH2CH2CHCHCH2CH2CH])(EtCp)* has a ring that lies on the slab, and holds its Rh by only one carbon, so it's well on the way to splitting.", "rev-vdW-DF2": -2.15, "r²SCAN+rVV10": -2.52, "optB88-vdW": -2.0, "RPBE": -0.84}, {"member": "Rh(211)", "note": "Rh(EtCp)(cod)* has a ring that lies on the slab, and holds its Rh by only one carbon, so it's well on the way to splitting. Rh(cyclo[CCH2CH2CHCHCH2CH2CH])(EtCp)* has a ring that lies on the slab, and holds its Rh by only one carbon, so it's well on the way to splitting.", "rev-vdW-DF2": -1.4, "r²SCAN+rVV10": -1.54, "optB88-vdW": -1.29, "RPBE": -1.49}], "agreement": {"margin": 0.05, "all methods but RPBE": {"on_each_member's_sign": {"agree": 2, "disagree": 0}, "on_each_pair's_order": {"agree": 1, "disagree": 0}}, "all methods": {"on_each_member's_sign": {"agree": 2, "disagree": 0}, "on_each_pair's_order": {"agree": 0, "disagree": 1}}, "r²SCAN+rVV10 against rev-vdW-DF2": {"on_each_member's_sign": {"agree": 2, "disagree": 0}, "on_each_pair's_order": {"agree": 1, "disagree": 0}, "mean_difference": -0.255, "mean_absolute_difference_as_percent_of_the_mean_size": 14.4, "mean_absolute_difference_in_changes_between_members_as_percent_of_their_mean_size": 30.7}, "optB88-vdW against rev-vdW-DF2": {"on_each_member's_sign": {"agree": 2, "disagree": 0}, "on_each_pair's_order": {"agree": 1, "disagree": 0}, "mean_difference": 0.13, "mean_absolute_difference_as_percent_of_the_mean_size": 7.3, "mean_absolute_difference_in_changes_between_members_as_percent_of_their_mean_size": 5.3}, "RPBE against rev-vdW-DF2": {"on_each_member's_sign": {"agree": 2, "disagree": 0}, "on_each_pair's_order": {"agree": 0, "disagree": 1}, "mean_difference": 0.61, "mean_absolute_difference_as_percent_of_the_mean_size": 39.4, "mean_absolute_difference_in_changes_between_members_as_percent_of_their_mean_size": 186.7}}}, {"quantity": "the barrier, as the rise from the reactants to the highest of them, the top and the products, in eV", "methods_and_checks": ["Plane-wave PAW DFT. rev-vdW-DF2 made the structures and vibrations, from starts that learned potentials proposed, and r²SCAN+rVV10, optB88-vdW and RPBE are single points on those structures. optB88-vdW is close kin to rev-vdW-DF2, so their agreement shows little, and RPBE has no dispersion, so it binds large fragments too weakly. A star marks what is adsorbed. Each fragment is alone in its cell on a clean face, where a film that grows is crowded and rough. Energies are electronic, with no zero-point energy unless they say so. Against 15 barriers of small molecules on Ru, Rh, Ir and NiAl, derived from measurements (three are those of functionals that match molecular beams, one of them RPBE), the mean absolute error was 0.41 eV (46% of the mean size) in rev-vdW-DF2, 0.50 (55%) in r²SCAN+rVV10, 0.35 (39%) in optB88-vdW and 0.16 (18%) in RPBE. On average rev-vdW-DF2 put the 7 from the gas 0.56 eV (77%) too low, the 5 splittings on the surface 0.29 eV (31%) too low and the 3 recombinations 0.28 eV (22%) too high. In rev-vdW-DF2, 29 differences between them of over 0.2 eV (0.87 on average) were 58% off, and 86% had the right sign. So rev-vdW-DF2 missed our pass mark (0.2 eV and 25%, with differences under 50% off and 85% right in sign). RPBE met it. Trends between faces are barely tested. No measured case had a halogen, a precursor or a large ligand, or was on Mo or a silicide. In all 26 whole reactions that were checked against tabulated enthalpies (of metal halides, carbonyls and RuO₄), all four methods put the way from the gaseous precursor to the film too far uphill, by a mean 1.6 to 1.9 eV a molecule (47% to 57% of the mean size). Their spread doesn't show this error, and how it's shared among the steps is unknown."], "members": [{"member": "Rh(100)", "note": "On the lowest proposed path DFT couldn't converge this step's saddle, so the barrier is only an estimate, which may be too high or too low. Further bonds part past its top. Rh(EtCp)(cod)* is taken as it lands from the gas, with no full bond from its Rh to the slab. A form with one may be much lower, and may be the one in which it lands on another face. Rh(cyclo[CCH2CH2CHCHCH2CH2CH])(EtCp)* has a ring that lies on the slab, and holds its Rh by only one carbon, so it's well on the way to splitting. ", "r²SCAN+rVV10": 0.1, "optB88-vdW": 0.12, "RPBE": 0.06}, {"member": "Rh(211)", "note": "Rh(EtCp)(cod)* has a ring that lies on the slab, and holds its Rh by only one carbon, so it's well on the way to splitting. Rh(cyclo[CCH2CH2CHCHCH2CH2CH])(EtCp)* has a ring that lies on the slab, and holds its Rh by only one carbon, so it's well on the way to splitting.", "rev-vdW-DF2": 0.47, "r²SCAN+rVV10": 0.46, "optB88-vdW": 0.55, "RPBE": 0.61}]}]}